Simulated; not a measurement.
{"material": "amorphous La₀.₇P₀.₃O₁.₈ on GaN", "family": "amorphous insulators on GaN and silicon carbide", "design": {"channel": "GaN", "host": "La", "guest": "P", "share": 0.3, "nitrogen": 0}, "what": "one cell of amorphous La₀.₇P₀.₃O₁.₈", "formula": "La24O61P10", "method": "Quenched from the melt with the learned potential PET-MAD, which also gave the vibrations, and relaxed with its cell in r²SCAN (our DFT code). The gap with vibrations is from one snapshot, so its difference from the gap at rest is noisy. A gap is at Γ. It passes over one filled level for every 20 anions, and up to as many empty ones that are spread over fewer than ten atoms. The optical permittivity is from r²SCAN in VASP.", "check_against_measurements": {"summary": "Barriers for holes were compared with 18 photoemission values from three groups, mostly of simple oxides on GaN. A change of insulator within one group's values was 0.63 eV off, against 1.03 eV for predicting no change, but among the metal oxides alone it was hardly better than predicting no change. Barriers for electrons failed the same check (1.6 eV off, no better than no change), and oxynitrides, the interface's own dipole and the other properties are unchecked.", "properties": {"barrier for holes": {"bar": "missed, with an error in a change of 0.63 eV, where 0.5 was allowed and predicting no change gives 1.03", "least_change_taken_as_resolved": "0.65 eV"}}, "failed": {"barrier for electrons": "an error in a change of 1.63 eV, against a bar of 0.50 and 1.60 for predicting no change"}}, "known_limit": "Against 12 measured cases on GaN and SiC, ten of this method's conduction edges were within about 0.8 eV, as often high as low. MgO's was about 3 eV too low, and that of an oxide of Al and Ti 1.5 eV too high. So a change in the barrier for electrons between insulators was no better than predicting none.", "caveats": ["By our own rule, a cell is partly crystallised if its cations' strongest Bragg peak is over half a perfect crystal's. Glassy ones have 0.15 to 0.4 of it, and some lie between.", "The hybrid's gaps of these glasses can miss those of real films by about 2 eV either way. Silica's is 9.9 eV against a measured 8.9 (Afanas'ev and Stesmans, 2000), and MgO's barriers on GaN are 2.3 eV for holes and 0.1 for electrons, against a measured 1.2 and 2.8 (Supardan and colleagues, 2019)."], "quench_ps": 13.8, "partly_crystallised": false, "density_g_cm3": 4.967, "optical_permittivity_zz": 3.36, "gap_ev": {"r2scan": 4.327, "hse06": 5.365, "dielectric_dependent_pbe0": 6.522, "dielectric_dependent_pbe0_with_vibrations": 6.171}, "cations": {"La": {"anions_around": 7.042, "median_bond_angstrom": 2.532}, "P": {"anions_around": 4.0, "median_bond_angstrom": 1.541}}, "largest_force_left_ev_angstrom": 0.033, "structure_from_learned_potential": {"lattice_angstrom": [[11.473, 0.0, 0.0], [0.0, 11.473, 0.0], [0.0, 0.0, 11.473]], "sites_fractional": [["O", 0.6758, 0.3355, 0.1373], ["O", 0.497, 0.7495, 0.2987], ["O", 0.5509, 0.1135, 0.2625], ["La", 0.9059, 0.7204, 0.4263], ["La", 0.7208, 0.163, 0.7382], ["O", 0.6388, 0.3393, 0.4316], ["P", 0.3903, 0.5854, 0.8533], ["O", 0.539, 0.2492, 0.7935], ["La", 0.9497, 0.4055, 0.5845], ["P", 0.7601, 0.4748, 0.8045], ["La", 0.6724, 0.1199, 0.4359], ["La", 0.1526, 0.2698, 0.7888], ["O", 0.6987, 0.9794, 0.5982], ["O", 0.0606, 0.8337, 0.1687], ["La", 0.9783, 0.0431, 0.5644], ["O", 0.9741, 0.1727, 0.9096], ["P", 0.9796, 0.0472, 0.8598], ["O", 0.6295, 0.4916, 0.7814], ["O", 0.2885, 0.147, 0.8987], ["O", 0.3969, 0.4517, 0.8251], ["O", 0.3904, 0.6495, 0.73], ["P", 0.2941, 0.4671, 0.4197], ["La", 0.3703, 0.6233, 0.1229], ["O", 0.8299, 0.1807, 0.5521], ["O", 0.0939, 0.6947, 0.3359], ["La", 0.0213, 0.0407, 0.2471], ["O", 0.0031, 0.2393, 0.2255], ["O", 0.8577, 0.8302, 0.6124], ["O", 0.6768, 0.7833, 0.4988], ["O", 0.0694, 0.242, 0.6064], ["O", 0.8845, 0.6792, 0.0002], ["La", 0.49, 0.3723, 0.6426], ["La", 0.8568, 0.2554, 0.0694], ["P", 0.1406, 0.739, 0.2203], ["P", 0.3216, 0.9204, 0.5557], ["O", 0.3135, 0.4999, 0.2914], ["La", 0.2445, 0.1985, 0.4854], ["O", 0.1731, 0.4093, 0.4296], ["O", 0.0809, 0.0466, 0.7735], ["P", 0.5665, 0.795, 0.1936], ["La", 0.1218, 0.3832, 0.2074], ["La", 0.8743, 0.7906, 0.8273], ["La", 0.6328, 0.0488, 0.0653], ["O", 0.2646, 0.7897, 0.2275], ["O", 0.5897, 0.532, 0.5198], ["O", 0.8702, 0.0214, 0.7808], ["O", 0.624, 0.5141, 0.305], ["O", 0.7958, 0.4966, 0.4452], ["O", 0.555, 0.169, 0.5842], ["O", 0.8014, 0.3649, 0.7346], ["O", 0.8267, 0.0623, 0.1455], ["O", 0.3119, 0.5688, 0.5035], ["O", 0.1067, 0.0774, 0.4162], ["La", 0.3678, 0.0192, 0.241], ["La", 0.4777, 0.7079, 0.5136], ["O", 0.6664, 0.8749, 0.2266], ["O", 0.0546, 0.718, 0.8048], ["P", 0.2874, 0.1801, 0.0284], ["O", 0.3571, 0.9733, 0.4372], ["O", 0.4376, 0.8945, 0.6222], ["O", 0.3186, 0.2583, 0.6701], ["O", 0.0099, 0.5914, 0.55], ["O", 0.2548, 0.0147, 0.6215], ["O", 0.4485, 0.4517, 0.0999], ["O", 0.8368, 0.683, 0.2477], ["O", 0.4829, 0.8679, 0.1125], ["O", 0.5986, 0.6905, 0.1125], ["O", 0.9789, 0.9513, 0.9517], ["O", 0.1514, 0.6311, 0.1344], ["O", 0.6716, 0.7968, 0.7175], ["O", 0.2602, 0.8035, 0.5428], ["O", 0.2667, 0.6048, 0.912], ["O", 0.9149, 0.9346, 0.3859], ["O", 0.9642, 0.444, 0.0975], ["La", 0.7695, 0.5398, 0.1394], ["La", 0.5583, 0.3578, 0.9577], ["O", 0.8374, 0.5764, 0.7708], ["O", 0.5201, 0.986, 0.8864], ["O", 0.7212, 0.8717, 0.9696], ["La", 0.1626, 0.639, 0.662], ["O", 0.7061, 0.1849, 0.9431], ["La", 0.4217, 0.0878, 0.7449], ["La", 0.0471, 0.5715, 0.9452], ["P", 0.6662, 0.4718, 0.424], ["La", 0.4892, 0.321, 0.2537], ["O", 0.2269, 0.0843, 0.1001], ["O", 0.2196, 0.2966, 0.0382], ["O", 0.0837, 0.4582, 0.7586], ["O", 0.7682, 0.4453, 0.9364], ["La", 0.5579, 0.8015, 0.8917], ["O", 0.3874, 0.3748, 0.4512], ["O", 0.4177, 0.1912, 0.0669], ["P", 0.7237, 0.8495, 0.6046], ["La", 0.8536, 0.8432, 0.1248], ["O", 0.3166, 0.2074, 0.2948]]}, "structure_after_r2scan": {"lattice_angstrom": [[11.443, -0.35, 0.2], [-0.35, 11.53, -0.065], [0.2, -0.065, 11.719]], "sites_fractional": [["O", 0.6757, 0.286, 0.1436], ["O", 0.5077, 0.7525, 0.2922], ["O", 0.5573, 0.096, 0.2848], ["La", 0.9487, 0.7229, 0.4086], ["La", 0.6813, 0.1003, 0.7575], ["O", 0.6263, 0.3373, 0.4405], ["P", 0.4324, 0.5754, 0.8058], ["O", 0.5255, 0.2274, 0.792], ["La", 0.9204, 0.4061, 0.6072], ["P", 0.6864, 0.5218, 0.8152], ["La", 0.6834, 0.1367, 0.4414], ["La", 0.1609, 0.3075, 0.7952], ["O", 0.7666, 0.9861, 0.5459], ["O", 0.0801, 0.7583, 0.0959], ["La", 0.9689, 0.0778, 0.5944], ["O", 0.0088, 0.185, 0.9249], ["P", 0.0098, 0.0622, 0.8696], ["O", 0.5416, 0.4879, 0.8067], ["O", 0.2917, 0.1891, 0.9315], ["O", 0.3279, 0.4961, 0.7759], ["O", 0.4687, 0.6683, 0.7194], ["P", 0.2969, 0.4666, 0.4236], ["La", 0.4122, 0.5994, 0.1382], ["O", 0.8188, 0.2115, 0.5917], ["O", 0.1029, 0.6438, 0.2796], ["La", 0.0456, 0.0767, 0.2401], ["O", 0.9904, 0.2662, 0.2265], ["O", 0.8737, 0.8193, 0.6048], ["O", 0.6744, 0.7858, 0.5156], ["O", 0.0641, 0.262, 0.6337], ["O", 0.8712, 0.6827, 0.9893], ["La", 0.5059, 0.3343, 0.6307], ["La", 0.869, 0.2625, 0.0683], ["P", 0.1627, 0.6989, 0.1717], ["P", 0.2576, 0.8832, 0.5391], ["O", 0.3282, 0.4911, 0.2971], ["La", 0.2292, 0.2069, 0.4924], ["O", 0.1719, 0.4091, 0.4287], ["O", 0.1161, 0.067, 0.7841], ["P", 0.5854, 0.802, 0.1928], ["La", 0.1062, 0.4226, 0.2233], ["La", 0.8763, 0.8127, 0.83], ["La", 0.6621, 0.0543, 0.1023], ["O", 0.2749, 0.771, 0.1953], ["O", 0.5813, 0.5325, 0.5166], ["O", 0.8989, 0.0399, 0.7942], ["O", 0.624, 0.5006, 0.3066], ["O", 0.7911, 0.493, 0.447], ["O", 0.5526, 0.1402, 0.5825], ["O", 0.7354, 0.4504, 0.7179], ["O", 0.8532, 0.0684, 0.1507], ["O", 0.31, 0.5755, 0.4988], ["O", 0.0588, 0.1172, 0.4268], ["La", 0.3734, 0.9881, 0.2559], ["La", 0.478, 0.7163, 0.5072], ["O", 0.6909, 0.8764, 0.2296], ["O", 0.0481, 0.7242, 0.8023], ["P", 0.2922, 0.1809, 0.0632], ["O", 0.3405, 0.8779, 0.4319], ["O", 0.3202, 0.8143, 0.6302], ["O", 0.3158, 0.2466, 0.6744], ["O", 0.0094, 0.5809, 0.5437], ["O", 0.2503, 0.0106, 0.5791], ["O", 0.4875, 0.4337, 0.1078], ["O", 0.8457, 0.6773, 0.2457], ["O", 0.51, 0.8796, 0.1176], ["O", 0.6141, 0.6994, 0.1113], ["O", 0.0045, 0.9621, 0.9532], ["O", 0.2001, 0.5876, 0.0978], ["O", 0.6943, 0.8747, 0.7152], ["O", 0.1363, 0.8232, 0.5226], ["O", 0.4273, 0.6295, 0.9254], ["O", 0.9784, 0.8919, 0.2973], ["O", 0.9498, 0.4575, 0.0893], ["La", 0.7613, 0.5452, 0.138], ["La", 0.5604, 0.3083, 0.9682], ["O", 0.7031, 0.6518, 0.8085], ["O", 0.5088, 0.9835, 0.8358], ["O", 0.7302, 0.8956, 0.9667], ["La", 0.1493, 0.642, 0.6563], ["O", 0.7113, 0.1766, 0.9374], ["La", 0.3586, 0.0725, 0.7622], ["La", 0.0364, 0.5925, 0.9504], ["P", 0.661, 0.4724, 0.4276], ["La", 0.4892, 0.3016, 0.2635], ["O", 0.2313, 0.0673, 0.1096], ["O", 0.2386, 0.2887, 0.1161], ["O", 0.0552, 0.4712, 0.7727], ["O", 0.7121, 0.4718, 0.9311], ["La", 0.5685, 0.814, 0.894], ["O", 0.3806, 0.3748, 0.461], ["O", 0.4251, 0.175, 0.0934], ["P", 0.7498, 0.8618, 0.5938], ["La", 0.8841, 0.843, 0.129], ["O", 0.3219, 0.1589, 0.3258]]}, "run_times": ["r²SCAN and HSE06 on the channel's crystal in our DFT code (4 atoms): 11 s on 16 vCPUs (Intel Xeon).", "melt, quench and vibrations of the glass with PET-MAD, 6 runs (95 atoms): 1,522 to 2,296 s each on 4 vCPUs (AMD EPYC).", "r²SCAN relaxation of the glass in our DFT code, 6 runs (95 atoms): 286 to 818 s each on 16 vCPUs (AMD EPYC).", "levels of the glass in our DFT code, once with HSE06 and twice with dielectric-dependent PBE0, 6 runs (95 atoms): 222 to 416 s each on 16 vCPUs (AMD EPYC, Intel Xeon).", "melt and quench of the insulator on the channel with PET-MAD, 10 runs (278 atoms): 1,310 to 2,300 s each on 16 vCPUs (AMD EPYC).", "r²SCAN relaxation of the stack in our DFT code, 10 runs (368 atoms): 522 to 1,281 s each on 16 vCPUs (Intel Xeon)."]}